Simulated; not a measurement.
{"formula": "CsLiHgTe2", "space_group": "I-4m2", "property": "point defect", "of": {"defect": "Fe on Li's site"}, "method": {"name": "r²SCAN+rVV10 supercell at one k-point, searched from several starting structures in PBEsol, corrected for its size, and set against HSE06's band edges", "program": "VASP 6.6.1, with our DFT code for the band edges and the permittivity, and pydefect 0.10.1 for the correction", "known_error": "Twenty-nine levels of Ti to Cu, nearly all in tetrahedral semiconductors, were 0.2 eV from measured ones on average, but both in gaps of over 3.5 eV were 0.8 too high; formation energies were 0.5 eV off for Schottky and Frenkel pairs, nearly all in halides, and a like calculation of neutral oxygen vacancies was 0.8 eV off."}, "notes": ["Charges from +3 to −1 were calculated, in a supercell of 50 atoms whose images lie 10.7 Å apart. There, at one mean-value k-point, away from Γ, VASP relaxed 26 defect structures with PBEsol, and then, with r²SCAN+rVV10, the best at each charge that the defect held. A relaxation stops, often at its first step in the second functional, once it is predicted to gain under 4 meV more in the first or 8 meV in the second, and that gain is counted. One that runs out of steps may have up to 50 meV left. The size correction (after Kumagai and Oba) uses a static permittivity of 10.1 to 13.8 by axis.", "Only the nearest neighbours are listed, so longer bonds may be left out.", "The remaining notes are on the crystal's structure and ground state.", "Without spin–orbit coupling, a narrow gap in r²SCAN+rVV10 of a compound of Sb, Te, Hg or Tl can be too wide as well as too narrow.", "With spin–orbit coupling a gap in r²SCAN+rVV10 is usually too narrow, so it needn't be nearer the real one than the gap without."], "caution": "Some of these results are doubtful; see the notes after them.", "values": {"host_band_gap_eV": 1.5, "stable_charges": [2, 1, 0], "further_charges_may_be_stable": true, "transition_levels": [{"charges": "+2/+1", "above_valence_band_eV": 0.48, "below_conduction_band_eV": 1.02}, {"charges": "+1/0", "above_valence_band_eV": 1.31, "below_conduction_band_eV": 0.19}], "formation_energy_with_fermi_level_at_valence_band_top_eV": {"+2": -0.71, "+1": -0.23, "0": 1.08, "-1": 3.1}, "formation_energy_with_fermi_level_in_mid_gap_eV": 0.52, "growth_for_these_energies": {"favours_the_defect": "most", "chemical_potentials_from_elements_at_0_K_eV": {"Fe": 0.0, "Li": -1.82}, "in_equilibrium_with": ["elemental Fe", "solid Cs₂HgTe₂ from our own calculations", "solid Cs₂Hg₃Te₄ (structure by analogy)", "solid CsFe₂Te₃ from the Materials Project"]}, "unpaired_electrons": {"+2": 5, "+1": 4, "0": 3}, "capture_of_a_carrier": {"charge_before": 2, "captures": "electron", "zero_phonon_line_eV": 1.02, "relaxation_energy_eV": 0.21, "mean_phonon_energy_meV": 18, "huang_rhys_factor": 12.1, "classical_barrier_to_nonradiative_capture_eV": 0.77, "emission_peak_if_radiative_eV": 0.81, "emission_width_at_300_K_eV": 0.25}}, "structure": {"cell": {"a": 4.621, "c": 15.528}, "sites": [["Cs", "2a", 0, 0, 0], ["Li", "2c", 0, 0.5, 0.25], ["Hg", "2d", 0, 0.5, 0.75], ["Te", "4e", 0, 0, 0.3593]], "relaxed_in": "r²SCAN+rVV10", "starting_structure": "a guess, made by putting other elements into another crystal's structure, and relaxing or resizing it with learned potentials"}, "ground_state": {"method": "r²SCAN+rVV10", "program": "our DFT code", "energy_above_hull_meV_per_atom": 0, "magnetic_order": "none"}, "notes_on_the_results": {"notes": ["Aligned by the mean electrostatic potential, HSE06's valence-band top lies 0.23 eV below r²SCAN+rVV10's, and its conduction-band bottom 0.17 eV above r²SCAN+rVV10's, whose gap is 1.10 eV with the supercell's settings. These values leave out spin–orbit coupling, which narrows the ground state's gap by 0.22 eV. Unless it is said below, a deep level stays put while those edges move, so its depth changes by that edge's shift.", "At a charge of +1, with four unpaired electrons and 93% of the atoms' spin on one Fe, it has 4 Te at 2.70 to 2.75 Å and 2 Hg at 3.26 to 3.35 Å, where Li had 4 Te at 2.87 Å and 4 Hg at 3.27 Å (of which 2 Hg are now 3.49 to 3.52 Å away). At a charge of 0, with three unpaired electrons and 94% of the atoms' spin on one Fe, it has 2 Hg at 2.70 to 3.47 Å and 4 Te at 2.72 to 2.90 Å, where Li had 4 Te at 2.87 Å and 4 Hg at 3.27 Å (of which 2 Hg are now 3.50 to 3.85 Å away), and lies 0.5 Å off the site. At a charge of +2, with five unpaired electrons and 83% of the atoms' spin on one Fe, it has 4 Te at 2.66 Å, where Li had 4 Te at 2.87 Å and 4 Hg at 3.27 Å (of which 4 Hg are now 3.49 Å away).", "At a charge of +2 the defect can capture an electron from the conduction-band bottom, which frees 1.02 eV. The atoms then move, by 3.9 amu^½ Å in mass-weighted distance, and give 0.21 eV to phonons, so the emission peaks at 0.81 eV. Of that relaxation, 0.10 eV is the correction for the cell's size, mostly for the ions' polarisation beyond it. The motion and its forces are only those within the cell. By the forces that set off that motion, the phonons' mean energy is 18 meV, and so the Huang–Rhys factor is 12. That makes the band 0.14 eV wide at half its height in the cold, and 0.25 eV at 300 K. The two states' parabolas cross 0.77 eV up, which is the classical barrier to capture without light. Any error in HSE06's gap passes into these energies. Stiff modes rule the phonons' mean energy, so the Huang–Rhys factor is a lower bound. This isn't the light of a transition within Fe's own d or f shells, which wasn't calculated. In our tests in GaN, this method's emission peaks were 0.15 to 0.9 eV too low.", "Where Fe has a partly filled d or f shell, its levels are less sure, since r²SCAN misplaces such a shell. At a charge of +3 a state with four unpaired electrons lay lowest in PBEsol, but had some of its charge in a band. So the one that was kept, with two unpaired electrons, may be an excited state, and that charge more stable than it seems.", "With the Fermi level at the valence-band top, the formation energy is 0.74 eV at a charge of +3. By these runs that charge is never stable, and in a larger cell the defect may not keep it.", "With the Fermi level less than 0.36 eV above the valence-band top its energy is below zero, so it would form until it had pushed the Fermi level back.", "The remaining notes are on the crystal's structure and ground state.", "Learned potentials relaxed some other structures of this formula and put them higher, and DFT didn't calculate them, so one may still be lower."]}, "run_times": {"this_property": ["Our DFT code, r²SCAN single point, 2 runs (5 atoms): 5 s (75 k-points) and 7 s (243 k-points) on 4 vCPUs (Intel Xeon).", "Our DFT code, r²SCAN single point with band energies, 3 runs (5 atoms): from 9 s (75 k-points, bands at 3 k-points) to 16 s (75 k-points, bands at 54 k-points) on 4 vCPUs (Intel Xeon), summing to 36 s.", "Our DFT code, HSE06 single point (5 atoms, 147 k-points): 51 s on 16 vCPUs (Intel Xeon).", "Our DFT code, r²SCAN DFPT Γ-point phonons, permittivity and Born charges with their ground state (5 atoms, 147 k-points, 588-point k-mesh for the density and further k-points of its own for the field's response): 61 s on 16 vCPUs (Intel Xeon).", "pydefect, finite-size charge corrections, 28 runs: 2 to 3 s each on 4 vCPUs, summing to 65 s.", "Its runs, timed or not, include those on the perfect crystal, and any on an element, but not those behind its hull of competing phases."]}}